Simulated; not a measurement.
{"formula": "BaAg2SiO4", "space_group": "I-42m", "property": "electric field gradients and quadrupole couplings", "method": {"name": "r²SCAN", "program": "dft", "known_error": "In our tests on 74 crystals, 83 quadrupole couplings of various elements lay typically 10% from the measured ones, and within 25% four times in five, though small ones can be far off."}, "notes": ["The gradients are for atoms at rest. Vzz is the tensor's principal value of largest size. A coupling is the size of eQVzz/h, for the isotope's tabulated quadrupole moment Q (Stone, IAEA, INDC(NDS)-0833, 2021).", "The remaining notes are on the crystal's structure and ground state.", "r²SCAN puts Cu's and Ag's filled d levels too high, so such a compound's gap is typically 0.8 to 1.5 eV too narrow, and can close."], "values": {"sites": {"Ag": {"Vzz_1e21_V_per_m2": 13.7, "asymmetry": 0.0}, "Ba": {"Vzz_1e21_V_per_m2": -9.16, "asymmetry": 0.0, "isotope": "137Ba", "quadrupole_coupling_size_MHz": 52.3, "highest_NQR_line_MHz": 26.1}, "Si": {"Vzz_1e21_V_per_m2": 0.131, "asymmetry": 0.0}, "O": {"Vzz_1e21_V_per_m2": -4.69, "asymmetry": 0.4, "Vzz_axis": "at 90° to its shortest bond (to Si)", "isotope": "17O", "quadrupole_coupling_size_MHz": 2.9, "highest_NQR_line_MHz": 0.846}}}, "structure": {"cell": {"a": 5.828, "c": 6.917}, "sites": [["Ag", "4d", 0, 0.5, 0.25], ["Ba", "2a", 0, 0, 0], ["Si", "2b", 0, 0, 0.5], ["O", "8i", 0.1639, 0.1639, 0.3643]], "relaxed_in": "r²SCAN", "starting_structure": "a calculated one from the Open Quantum Materials Database"}, "ground_state": {"method": "r²SCAN", "program": "dft", "energy_above_hull_meV_per_atom": 65, "magnetic_order": "none"}, "notes_on_the_results": {"notes": ["By Löwdin's projections, O's p orbital along the axis of Vzz holds 1.78 electrons, and the two across it 1.68 each on average. These counts move charge from anions to cations, so they compare only between sites with like neighbours, and to about 0.03 electron. In our tests an imbalance of under 0.2 electron followed the gradient poorly."]}, "run_times": {"this_property": ["r²SCAN single point with electric field gradients (8 atoms, 7×7×7 k-mesh): 14 s on 4 vCPUs (Intel Xeon).", "r²SCAN single point (8 atoms, 7×7×7 k-mesh): 20 s on 4 vCPUs (Intel Xeon).", "Together these used 2.3 vCPU-minutes."]}}